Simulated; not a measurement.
{"formula": "Ba4Pd3Pt", "space_group": "Pmm2", "property": "relaxed structure and formation energy", "method": {"name": "r²SCAN", "program": "our DFT code", "known_error": "On alloys and other crystals with few anions or none in our tests, it missed measured formation enthalpies by 0.05 eV per atom and volumes by 1.5% on average. Its competing phases and elements may have used any of our builds. Put on one zero, their energies agreed within 0.13 meV per atom in nine of ten, but about one magnetic run in fifty ended in another state."}, "notes": ["A learned potential took the relaxation's first steps, and DFT finished it. No distortion of lower symmetry was looked for, except any that an order of spins or orbitals brings, so the crystal may be unstable against one.", "The values with spin–orbit coupling rest on a further run, with no atom moved. All the others leave it out. In our tests on six compounds, our DFT code and VASP differed by 0.01 eV per atom on average in the coupling's effect on the formation energy.", "The hull is built from a list of measured and predicted phases of these elements, in the same method. Most of those were relaxed by a learned potential and then loosely by DFT, which in a few left the potential's cell as it was.", "In our tests the cohesive energies of 22 transition metals missed by 0.4 eV per atom on average, and a compound carries its elements' errors in proportion.", "The states at the Fermi level are averaged over about 0.1 eV.", "A label such as Ba1 counts that element's sites, in the structure's order.", "The formation energy is relative to bcc Ba, fcc Pd (ferromagnetic in r²SCAN, unlike the real metal; the moments lower that metal by about 10 meV per Pd atom) and fcc Pt.", "Our list of phases has no other structure of this formula, so none was compared."], "values": {"formation_energy_eV_per_atom": -0.651, "energy_above_hull_meV_per_atom": 14, "cohesive_energy_eV_per_atom": 3.92, "band_gap_eV": 0.0, "states_at_fermi_level_per_eV_per_atom": 0.12, "unenhanced_sommerfeld_coefficient_mJ_per_K2_per_mol_of_atoms": 0.28, "density_g_per_cm3": 7.28, "volume_Å3_per_atom": 30.32, "magnetic_order": "none", "formation_energy_with_spin_orbit_eV_per_atom": -0.632, "band_gap_with_spin_orbit_eV": 0.0, "states_at_fermi_level_with_spin_orbit_per_eV_per_atom": 0.12, "dimensions_of_bonding": 3, "is_polar": true, "nearest_neighbours_Å": {"Pd–Pd": 2.83, "Pd–Pt": 2.88, "Ba–Pd": 3.28, "Ba–Pt": 3.29}, "neighbours": {"Ba1": "3 Pd (2 at 3.29 and 1 at 3.43 Å), 4 Pt at 3.31 Å and 6 Ba (2 at 3.96 and 4 at 4.12 Å)", "Ba2": "2 Pt at 3.29 Å, 5 Pd (4 at 3.30 and 1 at 3.51 Å) and 6 Ba (2 at 3.96 and 4 at 4.19 Å)", "Ba3": "7 Pd (2 at 3.28, 4 at 3.32 and 1 at 3.44 Å) and 6 Ba (2 at 4.04 and 4 at 4.19 Å)", "Ba4": "6 Pd (2 at 3.30 and 4 at 3.33 Å), 1 Pt at 3.33 Å and 6 Ba (2 at 4.04 and 4 at 4.12 Å)", "Pd1 and Pd2": "2 Pd at 2.83 Å (111° apart) and 7 Ba at 3.28 to 3.51 Å", "Pd3": "2 Pt at 2.88 Å (109° apart) and 7 Ba (2 at 3.29, 4 at 3.30 and 1 at 3.44 Å)", "Pt": "2 Pd at 2.88 Å (109° apart) and 7 Ba (2 at 3.29, 4 at 3.31 and 1 at 3.33 Å)"}, "lowest_mixture_of_other_formulas": [{"formula": "BaPd", "space_group": "P6_3/mmc", "share_of_atoms": 0.75, "formation_energy_eV_per_atom": -0.589, "structure_is_from": "the Materials Project"}, {"formula": "BaPt", "space_group": "P6_3/mmc", "share_of_atoms": 0.25, "formation_energy_eV_per_atom": -0.893, "structure_is_from": "the Materials Project"}], "energy_above_that_mixture_meV_per_atom": 14}, "structure": {"cell": {"a": 4.412, "b": 4.682, "c": 11.74}, "sites": [["Ba", "1a", 0, 0, 0], ["Ba", "1b", 0, 0.5, 0.2723], ["Ba", "1c", 0.5, 0, 0.5009], ["Ba", "1d", 0.5, 0.5, 0.7811], ["Pd", "1a", 0, 0, 0.7077], ["Pd", "1b", 0, 0.5, 0.5716], ["Pd", "1c", 0.5, 0, 0.2082], ["Pt", "1d", 0.5, 0.5, 0.0647]], "relaxed_in": "r²SCAN", "before_relaxation": {"source": "a calculated one from the Alexandria database", "space_group": "Pmm2", "cell": {"a": 4.475, "b": 4.709, "c": 11.877}, "sites": [["Ba", "1a", 0, 0, 0], ["Ba", "1b", 0, 0.5, 0.2737], ["Ba", "1c", 0.5, 0, 0.5008], ["Ba", "1d", 0.5, 0.5, 0.7819], ["Pd", "1a", 0, 0, 0.708], ["Pd", "1b", 0, 0.5, 0.5719], ["Pd", "1c", 0.5, 0, 0.2076], ["Pt", "1d", 0.5, 0.5, 0.0671]]}}, "notes_on_the_results": {"notes": ["The relaxed crystal is itself among the listed phases, one from Alexandria.", "No lower state came from starting with parallel spins.", "It has no gap, as the valence and conduction bands overlap, by at least 0.29 eV.", "With spin–orbit coupling it has no gap, as the valence and conduction bands overlap by at least 0.29 eV. Without it there is none, as they overlap by at least 0.29 eV. The two overlaps come from different k-points, so a change in them needn't all be the coupling's."]}, "run_times": {"relaxation_and_ground_state": ["The learned potential PET-MAD, first guess at the structure, which DFT may not use (8 atoms): 12 s on 4 vCPUs (AMD EPYC).", "Our DFT code, r²SCAN single point, 6 runs (8 atoms): from 16 s (128 k-points, light settings) to 33 s (336 k-points) on 4 vCPUs (AMD EPYC), summing to 2.4 min.", "Our DFT code, r²SCAN relaxation (8 atoms, 168 k-points, 5 steps): 12 s on 16 vCPUs (AMD EPYC).", "Our DFT code, r²SCAN single point with band energies, 2 runs (8 atoms, 196 k-points): 14 s (bands at 158 k-points) and 26 s (bands at 565 k-points) on 16 vCPUs (AMD EPYC).", "Our DFT code, r²SCAN single point with band energies, 2 runs (8 atoms, 196 k-points): 25 s (bands at 24 k-points) and 29 s (bands at 17 k-points) on 4 vCPUs (AMD EPYC).", "Our DFT code, r²SCAN single point with density of states (8 atoms, 108 k-points, 864-point k-mesh for the density of states): 17 s on 16 vCPUs (AMD EPYC).", "Our DFT code, r²SCAN+SOC single point with density of states (8 atoms, 108 k-points, 864-point k-mesh for the density of states): 46 s on 16 vCPUs (AMD EPYC).", "Our DFT code, r²SCAN+SOC single point with band energies (8 atoms, 108 k-points, bands at 16 k-points): 18 s on 16 vCPUs (AMD EPYC).", "Together these used 49 vCPU-minutes."]}}